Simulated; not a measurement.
{"formula": "Mg2InPN4", "space_group": "Pmn2_1", "property": "dielectric response", "method": {"name": "r²SCAN perturbation theory, at 0 K", "program": "dft", "known_error": "In our tests against measurements, in r²SCAN, electronic permittivities of main-group and closed-shell compounds were typically 4% too high (65 crystals), and static ones under 20 were 4% off (85, mostly measured at room temperature)."}, "notes": ["The indices and the reflectance, at normal incidence, hold well below the gap and above the vibrations, and the polarisability is by Clausius and Mossotti's relation. A single permittivity is a mean over directions, and the single index and the reflectance follow from the mean electronic permittivity. The principal indices are listed lowest first, and the birefringence is their spread.", "Tensors have x along a and y in the plane of a and b, and a Born tensor is that of the atom at its site's listed position, with a row for each direction of the field. An element's sites are numbered in the structure's order.", "The listed frequencies are harmonic, at Γ and transverse, with each degenerate set given once. Stability away from Γ wasn't calculated.", "The static permittivity is for a cell that keeps its shape, so it leaves out any part from a piezoelectric strain.", "The remaining notes are on the crystal's structure and ground state.", "The gap in r²SCAN is typically 20 to 30% too narrow, by our tests."], "values": {"static_permittivity": 9.16, "electronic_permittivity": 4.69, "ionic_permittivity": 4.47, "refractive_index": 2.17, "principal_refractive_indices": [2.07, 2.176, 2.25], "birefringence": 0.18, "reflectance_below_the_gap": 0.136, "electronic_polarisability_Å3_per_formula_unit": 12.5, "static_permittivity_tensor": [[9.78, 0, 0], [0, 7.83, 0], [0, 0, 9.89]], "electronic_permittivity_tensor": [[5.06, 0, 0], [0, 4.28, 0], [0, 0, 4.73]], "born_charges_e": [{"site": "Mg", "mean": 1.95, "tensor": [[1.72, 0.07, 0.01], [0.12, 2.14, -0.03], [0.01, 0.16, 1.99]]}, {"site": "In", "mean": 2.89, "tensor": [[3.2, 0, 0], [0, 2.36, 0], [0, 0.27, 3.12]]}, {"site": "P", "mean": 3.31, "tensor": [[3.9, 0, 0], [0, 2.74, 0.3], [0, -0.82, 3.3]]}, {"site": "N1", "mean": -2.48, "tensor": [[-2.05, 0, 0], [0, -2.85, 0.29], [0, 0.61, -2.54]]}, {"site": "N2", "mean": -2.48, "tensor": [[-1.94, 0, 0], [0, -2.0, -0.23], [0, 0.11, -3.5]]}, {"site": "N3", "mean": -2.58, "tensor": [[-3.27, -0.54, -0.44], [-0.35, -2.27, -0.29], [-0.29, -0.1, -2.19]]}], "infrared_active_frequencies_cm-1": [126, 140, 185, 212, 220, 253, 282, 291, 330, 358, 369, 385, 402, 415, 424, 444, 471, 472, 486, 487, 567, 590, 592, 610, 627, 627, 642, 661, 815, 834, 862, 865, 888, 890, 908], "permittivity_that_each_adds": [0.0, 0.01, 0.19, 0.24, 0.08, 0.04, 0.01, 0.0, 0.03, 0.16, 0.02, 0.53, 0.64, 0.28, 0.02, 0.11, 0.17, 0.0, 0.0, 0.04, 0.01, 0.12, 0.03, 0.32, 0.32, 0.01, 0.14, 0.01, 0.42, 0.01, 0.1, 0.11, 0.18, 0.07, 0.04], "other_optical_frequencies_cm-1": [112, 180, 261, 322, 364, 448, 482, 567, 669, 845], "highest_polar_longitudinal_frequency_cm-1": 980}, "structure": {"cell": {"a": 6.433, "b": 5.662, "c": 5.23}, "sites": [["Mg", "4b", 0.2472, 0.169, 0], ["In", "2a", 0, 0.3522, 0.4981], ["P", "2a", 0, 0.676, 0.9925], ["N", "2a", 0, 0.3938, 0.0828], ["N", "2a", 0, 0.6898, 0.6775], ["N", "4b", 0.2078, 0.8188, 0.1046]], "relaxed_in": "r²SCAN", "starting_structure": "a calculated one from the Alexandria database"}, "ground_state": {"method": "r²SCAN", "program": "dft", "energy_above_hull_meV_per_atom": 8, "magnetic_order": "none"}, "notes_on_the_results": {"notes": ["Of the 4.47 that the ions add to the mean permittivity, 0.64 comes from the vibration at 402 cm⁻¹ (kinetic energy 57% Mg, 26% N and 13% P), 0.53 from that at 385 cm⁻¹ (39% N, 29% P and 24% Mg) and 0.42 from that at 815 cm⁻¹ (71% N and 29% P). The lowest vibration that adds 0.1 or more is at 185 cm⁻¹ (43% In, 35% Mg and 21% N), and adds 0.19. The polar vibrations' mean frequency, weighted by what each adds and taken over inverse squares, is 389 cm⁻¹.", "The lowest optical vibration's kinetic energy is 84% In and 10% N, and the highest one's 70% N and 30% P."]}, "run_times": {"this_property": ["r²SCAN DFPT Γ-point phonons, permittivity and Born charges with their ground state (16 atoms, 96 k-points, further k-points of its own for the field's response): 52 s on 16 vCPUs (AMD EPYC)."]}}